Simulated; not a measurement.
{"formula": "BaPt2P3", "space_group": "P2_1/c", "property": "electronic permittivity and Born charges", "method": {"name": "HSE06 perturbation theory, with the ions held, on the structure from r²SCAN", "program": "dft", "known_error": "In our tests of HSE06 on 19 crystals without moments, the electronic permittivity was typically 2% from the measured one, and at worst 35% too low."}, "notes": ["The structure's stability wasn't tested in HSE06.", "The values leave out spin–orbit coupling."], "caution": "Some of these results are doubtful; see the notes after them.", "values": {"electronic_permittivity": null, "refractive_index": null, "principal_refractive_indices": null, "birefringence": null, "reflectance_below_the_gap": null, "electronic_polarisability_Å3_per_formula_unit": null, "electronic_permittivity_tensor": null, "born_charges_e": null}, "structure": {"cell": {"a": 8.365, "b": 5.802, "c": 11.7, "beta": 106.78}, "sites": [["Ba", "4e", 0.2403, 0.0861, 0.3521], ["Pt", "2a", 0, 0, 0], ["Pt", "2b", 0.5, 0, 0], ["Pt", "4e", 0.3384, 0.5161, 0.1613], ["P", "4e", 0.0693, 0.1207, 0.5699], ["P", "4e", 0.2757, 0.6158, 0.5829], ["P", "4e", 0.4551, 0.1522, 0.1746]], "relaxed_in": "r²SCAN", "starting_structure": "a calculated one from the Materials Project"}, "ground_state": {"method": "r²SCAN", "program": "dft", "energy_above_hull_meV_per_atom": 0, "magnetic_order": "none"}, "notes_on_the_results": {"notes": ["The numbers that follow are only as calculated, and are too unsure to count as results. The response to a field didn't converge with the k-points of our usual mesh, and no finer one was run.", "Electronic permittivity ε∞, with the ions held: 11.94 along b, and from 10.72 to 14.30 in the plane of a and c, with a mean of 12.32. Well below the gap and above the vibrations, the mean gives a refractive index of 3.510, and the birefringence is 0.507.", "Born charges in e, as means over directions, with their range over an element's sites: Ba +3.06, Pt −2.54 to −1.44, P −0.46 to +1.06.", "Where the gap without exact exchange is narrow or closed, as it is here, HSE06's electronic permittivity can be far off.", "The remaining notes are on the crystal's structure and ground state.", "In r²SCAN, a gap as narrow as this crystal's is often half the real one, or less."]}, "run_times": {"this_property": ["HSE06 single point (24 atoms, 18 k-points): 37 s on 16 vCPUs (Intel Xeon).", "HSE06 DFPT permittivity and Born charges with their ground state (24 atoms, 18 k-points): 32 min on 32 vCPUs (Intel Xeon).", "Together these used 17 vCPU-hours."]}}